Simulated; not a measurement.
{"series": "A free film of a compound in the phase tetragonal (P4₂/nmc) with (110) faces, 6 layers of cations thick, at its crystal's own lattice, with 1 × (O replaced by NH) on each face of the cell", "what_changes": "the compound", "about": "These values are gathered from the members' own records, and the series may have further members that aren't given here. A pair of members is compared in the methods that have both. The methods disagree on it if two put it in opposite orders, each by more than any stated margin, and it's otherwise too close to tell if one is within that margin. Signs are counted likewise. A percentage is null where the mean size is within the margin. Agreement between methods doesn't show that they're right.", "quantities": [{"quantity": "the mean surface energy of its two faces, against free NH3 and H2O at 0 K, in J/m²", "methods_and_checks": ["Single points, in VASP unless another code is named, on r²SCAN+rVV10 structures that the learned potential PET-MAD searched, at 0 K with static nuclei. One-shot HSE06 is HSE06's energy and levels on r²SCAN+rVV10's orbitals, without self-consistency. It hasn't been checked against measurements. A search with twice the effort, from another seed, found a lower form, by over 0.02 J/m², in 3 of 34 films with an ending or moved ions that keep their phase. The largest gain was 0.09 J/m², or 8% of their mean surface energy. The records give the forms so found, but a film with no such start may have missed as much."], "members": [{"member": "HfO2", "note": "It has left its phase, as it was cut, and its middle fits the monoclinic (P2₁/c) crystal."}, {"member": "ZrO2", "note": "A film that we count as having left this phase is 0.44 J/m² lower in r²SCAN+rVV10. Any faces with which it leaves its phase are passed over, so its faces needn't be those that it has at other thicknesses. The bare film that its change counts from is only metastable, 0.54 J/m² over one that has left the phase, in r²SCAN+rVV10.", "r²SCAN+rVV10": 2.721, "r²SCAN": 2.483, "PBEsol": 2.385, "LDA": 2.689, "one-shot HSE06": 2.344, "HSE06": 2.346}, {"member": "Hf0.5Zr0.5O2", "note": "A film that we count as having left this phase is 0.51 J/m² lower in r²SCAN+rVV10. Any faces with which it leaves its phase are passed over, so its faces needn't be those that it has at other thicknesses. The bare film that its change counts from is only metastable, 0.64 J/m² over one that has left the phase, in r²SCAN+rVV10.", "r²SCAN+rVV10": 2.73, "r²SCAN": 2.477, "PBEsol": 2.375, "LDA": 2.683, "one-shot HSE06": 2.318, "HSE06": 2.317}], "agreement": {"margin": 0.02, "all methods": {"on_each_member's_sign": {"agree": 2, "disagree": 0}, "on_each_pair's_order": {"agree": 0, "disagree": 0, "too_close_to_tell": 1}}, "r²SCAN against r²SCAN+rVV10": {"on_each_member's_sign": {"agree": 2, "disagree": 0}, "on_each_pair's_order": {"agree": 0, "disagree": 0, "too_close_to_tell": 1}, "mean_difference": -0.246, "mean_absolute_difference_as_percent_of_the_mean_size": 9.0, "mean_absolute_difference_in_changes_between_members_as_percent_of_their_mean_size": null}, "PBEsol against r²SCAN+rVV10": {"on_each_member's_sign": {"agree": 2, "disagree": 0}, "on_each_pair's_order": {"agree": 0, "disagree": 0, "too_close_to_tell": 1}, "mean_difference": -0.346, "mean_absolute_difference_as_percent_of_the_mean_size": 12.7, "mean_absolute_difference_in_changes_between_members_as_percent_of_their_mean_size": null}, "LDA against r²SCAN+rVV10": {"on_each_member's_sign": {"agree": 2, "disagree": 0}, "on_each_pair's_order": {"agree": 0, "disagree": 0, "too_close_to_tell": 1}, "mean_difference": -0.0395, "mean_absolute_difference_as_percent_of_the_mean_size": 1.4, "mean_absolute_difference_in_changes_between_members_as_percent_of_their_mean_size": null}, "one-shot HSE06 against r²SCAN+rVV10": {"on_each_member's_sign": {"agree": 2, "disagree": 0}, "on_each_pair's_order": {"agree": 0, "disagree": 0, "too_close_to_tell": 1}, "mean_difference": -0.395, "mean_absolute_difference_as_percent_of_the_mean_size": 14.5, "mean_absolute_difference_in_changes_between_members_as_percent_of_their_mean_size": null}, "HSE06 against r²SCAN+rVV10": {"on_each_member's_sign": {"agree": 2, "disagree": 0}, "on_each_pair's_order": {"agree": 0, "disagree": 0, "too_close_to_tell": 1}, "mean_difference": -0.394, "mean_absolute_difference_as_percent_of_the_mean_size": 14.5, "mean_absolute_difference_in_changes_between_members_as_percent_of_their_mean_size": null}}}, {"quantity": "the film's energy over the compound's usual crystal, against free NH3 and H2O at 0 K, in meV per cation", "methods_and_checks": ["Single points, in VASP unless another code is named, on r²SCAN+rVV10 structures that the learned potential PET-MAD searched, at 0 K with static nuclei. One-shot HSE06 is HSE06's energy and levels on r²SCAN+rVV10's orbitals, without self-consistency. It hasn't been checked against measurements. A search with twice the effort, from another seed, found a lower form, by over 0.02 J/m², in 3 of 34 films with an ending or moved ions that keep their phase. The largest gain was 0.09 J/m², or 8% of their mean surface energy. The records give the forms so found, but a film with no such start may have missed as much."], "members": [{"member": "HfO2", "note": "It has left its phase, as it was cut, and its middle fits the monoclinic (P2₁/c) crystal.", "r²SCAN+rVV10": 724.7, "r²SCAN": 660.8, "PBEsol": 626.6, "LDA": 693.4, "one-shot HSE06": 607.0, "HSE06": 605.1}, {"member": "ZrO2", "note": "A film that we count as having left this phase is 0.44 J/m² lower in r²SCAN+rVV10. Any faces with which it leaves its phase are passed over, so its faces needn't be those that it has at other thicknesses. The bare film that its change counts from is only metastable, 0.54 J/m² over one that has left the phase, in r²SCAN+rVV10.", "r²SCAN+rVV10": 809.8, "r²SCAN": 763.0, "PBEsol": 734.9, "LDA": 794.8, "one-shot HSE06": 741.7, "HSE06": 741.0}, {"member": "Hf0.5Zr0.5O2", "note": "A film that we count as having left this phase is 0.51 J/m² lower in r²SCAN+rVV10. Any faces with which it leaves its phase are passed over, so its faces needn't be those that it has at other thicknesses. The bare film that its change counts from is only metastable, 0.64 J/m² over one that has left the phase, in r²SCAN+rVV10.", "r²SCAN+rVV10": 839.8, "r²SCAN": 789.9, "PBEsol": 754.6, "LDA": 816.7, "one-shot HSE06": 758.2, "HSE06": 757.0}], "agreement": {"margin": 3.0, "all methods": {"on_each_member's_sign": {"agree": 3, "disagree": 0}, "on_each_pair's_order": {"agree": 3, "disagree": 0}}, "r²SCAN against r²SCAN+rVV10": {"on_each_member's_sign": {"agree": 3, "disagree": 0}, "on_each_pair's_order": {"agree": 3, "disagree": 0}, "mean_difference": -53.5, "mean_absolute_difference_as_percent_of_the_mean_size": 6.8, "mean_absolute_difference_in_changes_between_members_as_percent_of_their_mean_size": 14.9}, "PBEsol against r²SCAN+rVV10": {"on_each_member's_sign": {"agree": 3, "disagree": 0}, "on_each_pair's_order": {"agree": 3, "disagree": 0}, "mean_difference": -86.1, "mean_absolute_difference_as_percent_of_the_mean_size": 10.9, "mean_absolute_difference_in_changes_between_members_as_percent_of_their_mean_size": 20.2}, "LDA against r²SCAN+rVV10": {"on_each_member's_sign": {"agree": 3, "disagree": 0}, "on_each_pair's_order": {"agree": 3, "disagree": 0}, "mean_difference": -23.1, "mean_absolute_difference_as_percent_of_the_mean_size": 2.9, "mean_absolute_difference_in_changes_between_members_as_percent_of_their_mean_size": 14.2}, "one-shot HSE06 against r²SCAN+rVV10": {"on_each_member's_sign": {"agree": 3, "disagree": 0}, "on_each_pair's_order": {"agree": 3, "disagree": 0}, "mean_difference": -89.1, "mean_absolute_difference_as_percent_of_the_mean_size": 11.3, "mean_absolute_difference_in_changes_between_members_as_percent_of_their_mean_size": 43.1}, "HSE06 against r²SCAN+rVV10": {"on_each_member's_sign": {"agree": 3, "disagree": 0}, "on_each_pair's_order": {"agree": 3, "disagree": 0}, "mean_difference": -90.4, "mean_absolute_difference_as_percent_of_the_mean_size": 11.4, "mean_absolute_difference_in_changes_between_members_as_percent_of_their_mean_size": 44.1}}}, {"quantity": "the film's gap, in eV", "methods_and_checks": ["Single points, in VASP unless another code is named, on r²SCAN+rVV10 structures that the learned potential PET-MAD searched, at 0 K with static nuclei. One-shot HSE06 is HSE06's energy and levels on r²SCAN+rVV10's orbitals, without self-consistency. The crystals' ionisation energies in HSE06, one-shot or self-consistent, against 9 from photoemission on oxides and GaN: 7% off on average (our mark is 10%), and 3 are too large in size; the changes between them are 71% off (mark 50%), and 24 of 27 go the right way. This missed our marks. A search with twice the effort, from another seed, found a lower form, by over 0.02 J/m², in 3 of 34 films with an ending or moved ions that keep their phase. The largest gain was 0.09 J/m², or 8% of their mean surface energy. The records give the forms so found, but a film with no such start may have missed as much. With hydrogen on the faces, the levels depend on which of several nearly tied arrangements is lowest. In 33 of our first 94 watered films with several forms, those within 0.1 eV of each other differed by over 0.5 eV in the vacuum's step, and by up to 1.9 eV, or 30% of an ionisation energy. One-shot gaps are wider than self-consistent ones by 10% in TiO2, 32% in CeO2, and within 5% of them in our other compounds that had both."], "members": [{"member": "HfO2", "note": "It has left its phase, as it was cut, and its middle fits the monoclinic (P2₁/c) crystal.", "r²SCAN+rVV10": 3.36, "one-shot HSE06": 4.34, "HSE06": 4.25}, {"member": "ZrO2", "note": "A film that we count as having left this phase is 0.44 J/m² lower in r²SCAN+rVV10. Any faces with which it leaves its phase are passed over, so its faces needn't be those that it has at other thicknesses. The bare film that its change counts from is only metastable, 0.54 J/m² over one that has left the phase, in r²SCAN+rVV10.", "r²SCAN+rVV10": 2.88, "one-shot HSE06": 3.85, "HSE06": 3.76}, {"member": "Hf0.5Zr0.5O2", "note": "A film that we count as having left this phase is 0.51 J/m² lower in r²SCAN+rVV10. Any faces with which it leaves its phase are passed over, so its faces needn't be those that it has at other thicknesses. The bare film that its change counts from is only metastable, 0.64 J/m² over one that has left the phase, in r²SCAN+rVV10.", "r²SCAN+rVV10": 3.11, "one-shot HSE06": 4.09, "HSE06": 4.0}], "agreement": {"margin": 0.05, "all methods": {"on_each_member's_sign": {"agree": 3, "disagree": 0}, "on_each_pair's_order": {"agree": 3, "disagree": 0}}, "one-shot HSE06 against r²SCAN+rVV10": {"on_each_member's_sign": {"agree": 3, "disagree": 0}, "on_each_pair's_order": {"agree": 3, "disagree": 0}, "mean_difference": 0.977, "mean_absolute_difference_as_percent_of_the_mean_size": 31.3, "mean_absolute_difference_in_changes_between_members_as_percent_of_their_mean_size": 2.1}, "HSE06 against r²SCAN+rVV10": {"on_each_member's_sign": {"agree": 3, "disagree": 0}, "on_each_pair's_order": {"agree": 3, "disagree": 0}, "mean_difference": 0.887, "mean_absolute_difference_as_percent_of_the_mean_size": 28.4, "mean_absolute_difference_in_changes_between_members_as_percent_of_their_mean_size": 2.1}}}, {"quantity": "the crystal's ionisation energy through the film's faces, as their mean, in eV", "methods_and_checks": ["Single points, in VASP unless another code is named, on r²SCAN+rVV10 structures that the learned potential PET-MAD searched, at 0 K with static nuclei. One-shot HSE06 is HSE06's energy and levels on r²SCAN+rVV10's orbitals, without self-consistency. The crystals' ionisation energies in HSE06, one-shot or self-consistent, against 9 from photoemission on oxides and GaN: 7% off on average (our mark is 10%), and 3 are too large in size; the changes between them are 71% off (mark 50%), and 24 of 27 go the right way. This missed our marks. A search with twice the effort, from another seed, found a lower form, by over 0.02 J/m², in 3 of 34 films with an ending or moved ions that keep their phase. The largest gain was 0.09 J/m², or 8% of their mean surface energy. The records give the forms so found, but a film with no such start may have missed as much. With hydrogen on the faces, the levels depend on which of several nearly tied arrangements is lowest. In 33 of our first 94 watered films with several forms, those within 0.1 eV of each other differed by over 0.5 eV in the vacuum's step, and by up to 1.9 eV, or 30% of an ionisation energy. One-shot gaps are wider than self-consistent ones by 10% in TiO2, 32% in CeO2, and within 5% of them in our other compounds that had both."], "members": [{"member": "HfO2", "note": "It has left its phase, as it was cut, and its middle fits the monoclinic (P2₁/c) crystal."}, {"member": "ZrO2", "note": "A film that we count as having left this phase is 0.44 J/m² lower in r²SCAN+rVV10. Any faces with which it leaves its phase are passed over, so its faces needn't be those that it has at other thicknesses. The bare film that its change counts from is only metastable, 0.54 J/m² over one that has left the phase, in r²SCAN+rVV10.", "r²SCAN+rVV10": 7.13, "one-shot HSE06": 7.85, "HSE06": 7.86}, {"member": "Hf0.5Zr0.5O2", "note": "A film that we count as having left this phase is 0.51 J/m² lower in r²SCAN+rVV10. Any faces with which it leaves its phase are passed over, so its faces needn't be those that it has at other thicknesses. The bare film that its change counts from is only metastable, 0.64 J/m² over one that has left the phase, in r²SCAN+rVV10.", "r²SCAN+rVV10": 7.02, "one-shot HSE06": 7.73, "HSE06": 7.72}], "agreement": {"margin": 0.05, "all methods": {"on_each_member's_sign": {"agree": 2, "disagree": 0}, "on_each_pair's_order": {"agree": 1, "disagree": 0}}, "one-shot HSE06 against r²SCAN+rVV10": {"on_each_member's_sign": {"agree": 2, "disagree": 0}, "on_each_pair's_order": {"agree": 1, "disagree": 0}, "mean_difference": 0.715, "mean_absolute_difference_as_percent_of_the_mean_size": 10.1, "mean_absolute_difference_in_changes_between_members_as_percent_of_their_mean_size": 9.1}, "HSE06 against r²SCAN+rVV10": {"on_each_member's_sign": {"agree": 2, "disagree": 0}, "on_each_pair's_order": {"agree": 1, "disagree": 0}, "mean_difference": 0.715, "mean_absolute_difference_as_percent_of_the_mean_size": 10.1, "mean_absolute_difference_in_changes_between_members_as_percent_of_their_mean_size": 27.3}}}, {"quantity": "the energy of the change from the bare film, against free NH3 and H2O at 0 K, in eV for each (O replaced by NH)", "methods_and_checks": ["Single points, in VASP unless another code is named, on r²SCAN+rVV10 structures that the learned potential PET-MAD searched, at 0 K with static nuclei. One-shot HSE06 is HSE06's energy and levels on r²SCAN+rVV10's orbitals, without self-consistency. It hasn't been checked against measurements. A search with twice the effort, from another seed, found a lower form, by over 0.02 J/m², in 3 of 34 films with an ending or moved ions that keep their phase. The largest gain was 0.09 J/m², or 8% of their mean surface energy. The records give the forms so found, but a film with no such start may have missed as much."], "members": [{"member": "HfO2", "note": "It has left its phase, as it was cut, and its middle fits the monoclinic (P2₁/c) crystal.", "r²SCAN+rVV10": -0.128, "r²SCAN": -0.166, "PBEsol": -0.172, "LDA": -0.184, "one-shot HSE06": -0.319, "HSE06": -0.32}, {"member": "ZrO2", "note": "A film that we count as having left this phase is 0.44 J/m² lower in r²SCAN+rVV10. Any faces with which it leaves its phase are passed over, so its faces needn't be those that it has at other thicknesses. The bare film that its change counts from is only metastable, 0.54 J/m² over one that has left the phase, in r²SCAN+rVV10.", "r²SCAN+rVV10": 0.965, "r²SCAN": 1.005, "PBEsol": 0.924, "LDA": 0.887, "one-shot HSE06": 0.923, "HSE06": 0.928}, {"member": "Hf0.5Zr0.5O2", "note": "A film that we count as having left this phase is 0.51 J/m² lower in r²SCAN+rVV10. Any faces with which it leaves its phase are passed over, so its faces needn't be those that it has at other thicknesses. The bare film that its change counts from is only metastable, 0.64 J/m² over one that has left the phase, in r²SCAN+rVV10.", "r²SCAN+rVV10": 0.88, "r²SCAN": 0.912, "PBEsol": 0.839, "LDA": 0.81, "one-shot HSE06": 0.826, "HSE06": 0.829}], "agreement": {"margin": 0.03, "all methods": {"on_each_member's_sign": {"agree": 3, "disagree": 0}, "on_each_pair's_order": {"agree": 3, "disagree": 0}}, "r²SCAN against r²SCAN+rVV10": {"on_each_member's_sign": {"agree": 3, "disagree": 0}, "on_each_pair's_order": {"agree": 3, "disagree": 0}, "mean_difference": 0.0113, "mean_absolute_difference_as_percent_of_the_mean_size": 5.6, "mean_absolute_difference_in_changes_between_members_as_percent_of_their_mean_size": 7.1}, "PBEsol against r²SCAN+rVV10": {"on_each_member's_sign": {"agree": 3, "disagree": 0}, "on_each_pair's_order": {"agree": 3, "disagree": 0}, "mean_difference": -0.042, "mean_absolute_difference_as_percent_of_the_mean_size": 6.4, "mean_absolute_difference_in_changes_between_members_as_percent_of_their_mean_size": 0.3}, "LDA against r²SCAN+rVV10": {"on_each_member's_sign": {"agree": 3, "disagree": 0}, "on_each_pair's_order": {"agree": 3, "disagree": 0}, "mean_difference": -0.068, "mean_absolute_difference_as_percent_of_the_mean_size": 10.3, "mean_absolute_difference_in_changes_between_members_as_percent_of_their_mean_size": 2.0}, "one-shot HSE06 against r²SCAN+rVV10": {"on_each_member's_sign": {"agree": 3, "disagree": 0}, "on_each_pair's_order": {"agree": 3, "disagree": 0}, "mean_difference": -0.0957, "mean_absolute_difference_as_percent_of_the_mean_size": 14.5, "mean_absolute_difference_in_changes_between_members_as_percent_of_their_mean_size": 13.6}, "HSE06 against r²SCAN+rVV10": {"on_each_member's_sign": {"agree": 3, "disagree": 0}, "on_each_pair's_order": {"agree": 3, "disagree": 0}, "mean_difference": -0.0933, "mean_absolute_difference_as_percent_of_the_mean_size": 14.2, "mean_absolute_difference_in_changes_between_members_as_percent_of_their_mean_size": 14.2}}}, {"quantity": "the mean surface stress, in N/m", "methods_and_checks": ["Single points, in VASP unless another code is named, on r²SCAN+rVV10 structures that the learned potential PET-MAD searched, at 0 K with static nuclei. One-shot HSE06 is HSE06's energy and levels on r²SCAN+rVV10's orbitals, without self-consistency. It hasn't been checked against measurements. A search with twice the effort, from another seed, found a lower form, by over 0.02 J/m², in 3 of 34 films with an ending or moved ions that keep their phase. The largest gain was 0.09 J/m², or 8% of their mean surface energy. The records give the forms so found, but a film with no such start may have missed as much."], "members": [{"member": "HfO2", "note": "It has left its phase, as it was cut, and its middle fits the monoclinic (P2₁/c) crystal."}, {"member": "ZrO2", "note": "A film that we count as having left this phase is 0.44 J/m² lower in r²SCAN+rVV10. Any faces with which it leaves its phase are passed over, so its faces needn't be those that it has at other thicknesses. The bare film that its change counts from is only metastable, 0.54 J/m² over one that has left the phase, in r²SCAN+rVV10.", "r²SCAN+rVV10": 4.05}, {"member": "Hf0.5Zr0.5O2", "note": "A film that we count as having left this phase is 0.51 J/m² lower in r²SCAN+rVV10. Any faces with which it leaves its phase are passed over, so its faces needn't be those that it has at other thicknesses. The bare film that its change counts from is only metastable, 0.64 J/m² over one that has left the phase, in r²SCAN+rVV10.", "r²SCAN+rVV10": 3.45}]}]}